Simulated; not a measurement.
{"film": "amorphous In–Ga–Zn oxide (In:Ga:Zn = 2:3:1)", "defect": "two H in an oxygen vacancy", "method": "Plane-wave PAW DFT in VASP 6.6.1, with the potentials In_d, Ga_d_GW, Zn, O and H, at 450 eV, in a periodic amorphous cell of about 72 metal atoms, made self-consistent at the one k-point (¼, ¼, ¼). Each run begins with a rough one in PBEsol, which in a charged cell gives a BRMIX warning, as it starts from neutral atoms. Every run is a single point at a structure that r²SCAN relaxed in our DFT code, in a cell that a learned potential had quenched. A defect's structure is a minimum from a search about one site. It needn't be the lowest there, nor its charge the stable one. The cell has one defect for about 100 O, and a uniform background cancels any charge. Its O are matched to the perfect film's by the least movement, which also names any vacant site, and a distance from the defect is from the nearest of that site and its H. r²SCAN and LAK are meta-GGAs, and HSE06 is a screened hybrid. A quadrupole coupling, as NMR sees it, is C_Q = eQV_zz/h, where V_zz is the largest principal value in size of the electric field gradient at the nucleus, with the atoms at rest and no spin. η is that tensor's asymmetry, from 0 to 1, and near 1 the sign of C_Q means little. Q is 2.85783 for ²H, −25.58 for ¹⁷O, 772 for ¹¹⁵In, 107 for ⁷¹Ga and 122 for ⁶⁷Zn, in mb (Pyykkö, Mol. Phys. 116, 1328, 2018), the last good to 8%. The cores are frozen, so their polarisation is left out. The atoms described are any H, any hydroxyl's O, the nearest metal to any H on metal and, where electrons are trapped, the nearby metal or pair of metals whose spheres gain most s electrons in r²SCAN. Beside an H, those must also match the metals that hold the electrons in our DFT code. If that leaves no O or no metal, the most changed one is added, which is that within 4 Å whose 1s level the defect moves most, up or down. In, Ga and Zn count as bonded to O within 2.65, 2.35 and 2.5 Å, and to H within 2.45, 2.2 and 2.25, and H to O within 1.3.", "film's_making": "The film is modelled by 8 cubic, periodic and stoichiometric cells of 174 atoms, with no surface and no hydrogen of their own. A learned potential cooled each from a melt, at 10 K/ps from 1,900 to 700 K, at no pressure. r²SCAN relaxed the cells to zero pressure, though a cube keeps a shear stress of about 1 GPa, and aged them: it put a vacancy (neutral, and +2) or a proton at each O, or a hydride beside each metal atom, relaxed, undid that and relaxed again, and kept any form that was over 0.04 eV lower with no O–O or metal–metal bond. A wider search can still find lower ones. A sputtered or ALD film isn't made so, and its structure may differ.", "known_errors": "Against PySCF's r²SCAN with all electrons in 11 small molecules, the gradients at In, Ga and Zn were on average 10 to 12% too small with the usual potentials, and 2 to 4% with semicore ones, which free the next s and p shells. With either they were about 4% too small at O, and 3% too large at H. In four cells of amorphous InGaZnO₄, semicore potentials raised In's by 10%, Ga's by 9% and Zn's by 4%. No value here is corrected for that. In five defects' cells with the usual potentials, a cutoff of 600 eV or four k-points moved an element's in r²SCAN by under 1% on average. No larger cell was tried, and no second code has repeated a film.", "lab_check": "Against seven measured couplings of Zn, Ga and O in crystalline oxides and hydroxides, r²SCAN's median miss was 20%, which misses our bar of 15%, LAK's 20% and HSE06's 18%. r²SCAN's were 20 to 26% too small at three Ga, 43% at the one Zn, and up to 17% too large at three O. With semicore potentials, which we tried afterwards, its median miss was 18%. We found none at In or H, or in a film.", "series": "Quadrupole couplings: pairs of H in oxygen vacancies in amorphous In–Ga–Zn oxide (In:Ga:Zn = 2:3:1)", "cell": {"name": "cell 4, site 168", "atoms_with_no_defect": "In24 Ga36 Zn12 O102", "side_Å": 13.04, "film's_density_g/cm³": 5.81}, "charge": "0", "hydrogen_is": "two H on metals", "metals_about_the_vacant_site_in_the_perfect_film": "In2Ga", "atoms_within_4_Å_of_the_defect_or_described_below,_by_their_numbers_in_this_cell,_xyz_in_Å": "the vacant site: -0.91 0.53 -0.85; H 173: 0.00 0.00 0.00; H 174: -1.83 0.04 -1.57; Ga 50: -1.38 -1.25 -0.75; In 21: 0.83 1.51 -0.06; In 7: -3.06 1.60 -1.59; O 170: -2.44 1.88 0.37; O 141: -1.72 -1.38 1.13; O 72: -1.92 1.96 -3.26; O 126: -2.98 -2.24 -0.89; O 140: -0.05 -2.20 -1.50; O 114: 0.72 2.57 -1.86; Ga 30: -0.08 1.81 -3.38; O 100: 2.79 0.93 0.41; Zn 64: -2.65 0.43 1.61; O 122: -4.87 0.59 -1.77; In 16: -0.43 -1.05 2.93; O 82: 0.32 0.08 -3.88; O 81: 1.03 2.71 1.55; O 148: 2.61 -0.79 -1.98; O 104: -1.36 0.79 3.05; Zn 61: 1.11 -1.48 -2.90; Ga 42: 3.43 -0.63 -0.38; Ga 26: -3.80 -2.72 -2.49; O 132: 1.54 -0.21 3.25; O 95: -3.22 -2.16 -4.13; In 10: 2.60 1.57 2.55", "nuclei": [{"nucleus": "²H of atom 173", "is": "an H on metal", "neighbours_(and_how_many_O_each_metal_has)": "In at 1.72 Å (3 O), Ga at 2.01 Å (3 O); nearest O at 2.48 and 2.67 Å", "C_Q_MHz": {"r²SCAN": 0.078, "LAK": 0.081, "HSE06": 0.079}, "η": {"r²SCAN": 0.1, "LAK": 0.1, "HSE06": 0.1}}, {"nucleus": "²H of atom 174", "is": "an H on metal", "neighbours_(and_how_many_O_each_metal_has)": "Ga at 1.59 Å (3 O), In at 1.99 Å (4 O); nearest O at 2.56 and 2.64 Å", "C_Q_MHz": {"r²SCAN": 0.089, "LAK": 0.093, "HSE06": 0.091}, "η": {"r²SCAN": 0.09, "LAK": 0.09, "HSE06": 0.09}}, {"nucleus": "¹⁷O of atom 170", "is": "the most changed O within 4 Å", "neighbours_(and_how_many_O_each_metal_has)": "Zn at 1.93 Å (4 O), In at 2.08 Å (4 O), In at 2.10 Å (5 O)", "from_the_defect_Å": 2.38, "in_the_perfect_film": "Zn at 1.88 Å (4 O), In at 2.07 Å (5 O), In at 2.09 Å (6 O)", "moved_from_there_Å": 0.55, "in_the_perfect_film_in_r²SCAN": {"C_Q_MHz": 6.01, "η": 0.55}, "C_Q_MHz": {"r²SCAN": 4.72, "LAK": 4.29, "HSE06": 4.97}, "η": {"r²SCAN": 0.23, "LAK": 0.22, "HSE06": 0.26}}, {"nucleus": "¹¹⁵In of atom 21", "is": "the nearest metal to an H on metal", "neighbours": "O at 2.03, 2.09 and 2.10 Å; H at 1.72 Å; nearest metal In at 3.16 Å", "from_the_defect_Å": 1.72, "in_the_perfect_film": "O at 2.01, 2.02, 2.05 and 2.10 Å; nearest metal In at 3.23 Å", "moved_from_there_Å": 0.19, "in_the_perfect_film_in_r²SCAN": {"C_Q_MHz": -315, "η": 0.58}, "C_Q_MHz": {"r²SCAN": -309, "LAK": -300, "HSE06": -323}, "η": {"r²SCAN": 0.52, "LAK": 0.53, "HSE06": 0.54}}, {"nucleus": "⁷¹Ga of atom 50", "is": "the nearest metal to an H on metal", "neighbours": "O at 1.80, 1.89 and 1.92 Å; H at 1.59 and 2.01 Å; nearest metal Ga at 2.91 Å", "from_the_defect_Å": 1.59, "in_the_perfect_film": "O at 1.79, 1.82, 1.83 and 1.95 Å; nearest metal Ga at 3.13 Å", "moved_from_there_Å": 0.07, "in_the_perfect_film_in_r²SCAN": {"C_Q_MHz": -17.8, "η": 0.81}, "C_Q_MHz": {"r²SCAN": 16.3, "LAK": 16.5, "HSE06": 17.1}, "η": {"r²SCAN": 0.72, "LAK": 0.72, "HSE06": 0.75}}], "other_atoms_within_4_Å": {"columns": "the atom (and its neighbours), its distance from the defect in Å, C_Q in MHz in the perfect film in r²SCAN, the same here in r²SCAN, LAK and HSE06, and η here in r²SCAN", "rows": ["In 7 (4 O and 1 H, was 6 O) 1.99 256 -127 -125 -135 0.73", "O 141 (InGa2Zn) 2.48 2.79 1.88 1.73 2.00 0.62", "O 72 (InGaZn) 2.56 5.25 5.52 5.12 5.70 0.47", "O 126 (Ga3, was InGa2) 2.64 5.41 4.47 4.12 4.71 0.91", "O 140 (GaZn2) 2.67 5.50 5.83 5.41 5.99 0.52", "O 114 (InGa2) 2.80 5.33 5.80 5.42 6.02 0.18", "Ga 30 (4 O) 2.95 11.3 6.5 6.6 6.8 0.93", "O 100 (In3Ga, was In2Ga) 2.97 4.15 -2.08 -1.88 -2.22 0.89", "Zn 64 (4 O) 3.02 21.6 -17.7 -17.8 -18.2 0.92", "O 122 (In2Ga) 3.10 5.65 5.82 5.34 6.11 0.45", "In 16 (5 O) 3.14 318 -224 -224 -236 0.81", "O 82 (Ga2Zn) 3.15 5.73 5.88 5.44 6.09 0.37", "O 81 (In3) 3.29 5.95 5.89 5.51 6.13 0.16", "O 148 (GaZn2) 3.37 4.67 4.56 4.15 4.77 0.80", "O 104 (InGaZn) 3.43 -5.47 -5.32 -4.98 -5.58 0.82", "Zn 61 (4 O) 3.44 5.0 6.6 6.6 6.9 0.62", "Ga 42 (4 O) 3.51 -9.9 12.7 12.8 13.2 0.93", "Ga 26 (4 O) 3.52 12.2 11.4 11.3 11.8 0.62", "O 132 (In2Ga) 3.60 5.08 5.15 4.79 5.41 0.21", "O 95 (Ga2Zn) 3.65 3.93 3.78 3.53 3.87 0.80", "In 10 (6 O) 3.97 -116 -114 -113 -120 0.61"]}, "run_times": ["r²SCAN ground state, with core levels and field gradients, in VASP, 2 runs (174 to 175 atoms): 665 to 818 s each on 16 vCPUs (AMD EPYC, Intel Xeon).", "LAK ground state, with core levels and field gradients, in VASP (175 atoms): 673 s on 16 vCPUs (AMD EPYC).", "HSE06 ground state, with core levels and field gradients, in VASP (175 atoms): 3,256 s on 16 vCPUs (Intel Xeon)."]}